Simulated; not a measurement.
{"formula": "CsPbInBr6", "space_group": "P312", "property": "spin–orbit splittings at the band edges", "method": {"name": "r²SCAN with spin–orbit coupling", "program": "dft", "known_error": "In our tests on 11 semiconductors with no atom heavier than tellurium, r²SCAN's split-off energies were typically 5% under the measured ones (in Carrier and Wei, arXiv:cond-mat/0403409), while its gaps are usually too narrow, and its spin splittings have had only one test against measurement (Sakano et al., arXiv:1205.3005)."}, "notes": ["The bands, and so the gap, were made self-consistent with spin–orbit coupling, with no atom moved.", "Coordinates of k are in the reciprocal axes of the conventional cell.", "The remaining notes are on the crystal's structure and ground state.", "Without spin–orbit coupling, the gap in r²SCAN+rVV10 of a halide of Tl or Pb is typically about 10% too narrow."], "values": {"r²SCAN_gap_without_the_coupling_eV": 2.99, "r²SCAN_gap_with_the_coupling_eV": 2.9, "valence_top_at": "near k = (0.33, 0.33, 0.38)", "conduction_bottom_at": "Γ", "valence_spin_splitting_meV": 90, "conduction_spin_splitting_meV": 0, "conduction_spin_splitting_coefficient_α_eV_Å": "under 0.05"}, "structure": {"cell": {"a": 7.465, "c": 7.647}, "sites": [["Cs", "1a", 0, 0, 0], ["Pb", "1d", "1/3", "2/3", 0.5], ["In", "1f", "2/3", "1/3", 0.5], ["Br", "6l", 0.3869, 0.0333, 0.7093]], "relaxed_in": "r²SCAN+rVV10", "starting_structure": "a calculated one from the Alexandria database"}, "ground_state": {"method": "r²SCAN+rVV10", "program": "dft", "energy_above_hull_meV_per_atom": 66, "magnetic_order": "none"}, "notes_on_the_results": {"notes": ["Without the coupling, neither edge is a threefold level that lies clear of the other bands, so no split-off energy is given.", "Spins at the valence edge: the band's two branches lie 90 meV apart, with their spins along [0 0 1]. The edge is a valley away from the k-points at which time reversal makes them meet, so it has no linear coefficient. Of such points the band comes nearest to the edge at L, 79 meV lower, near which its branches part by 2αk, with α of 0.31 eV Å roughly along [0 1 0], 0.20 along [2 1 0], and next to nothing at right angles to both.", "Spins at the conduction edge: the band's two branches lie within 1 meV of each other. Near Γ they have no splitting that is linear in k, or one with a coefficient under 0.05 eV Å. The fit gives about 0.025, which is too small to be resolved here."]}, "run_times": {"this_property": ["r²SCAN single point, 2 runs (9 atoms): 5 s (3×3×3 k-mesh) and 19 s (5×5×5 k-mesh) on 4 vCPUs.", "r²SCAN single point with band energies, 2 runs (9 atoms, 3×3×3 k-mesh): 18 s (bands at 20 k-points) and 35 s (bands at 39 k-points) on 4 vCPUs (Intel Xeon).", "r²SCAN+SOC single point with band energies (9 atoms, 3×3×3 k-mesh, with a search for the band edges over many further k-points): 41 s on 16 vCPUs (Intel Xeon).", "Together these used 16 vCPU-minutes."]}}